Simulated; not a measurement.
{"formula": "BaMg3In2", "space_group": "P6_3/mmc", "property": "relaxed structure and formation energy", "method": {"name": "r²SCAN", "program": "dft", "known_error": "On alloys and other crystals with few anions or none in our tests, it missed measured formation enthalpies by 0.05 eV per atom and volumes by 1.5% on average. Its competing phases and elements may have used any of our builds. Put on one zero, their energies agreed within 0.13 meV per atom in nine of ten, but about one magnetic run in fifty ended in another state."}, "notes": ["A learned potential took the relaxation's first steps, and DFT finished it. No distortion of lower symmetry was looked for, except any that an order of spins or orbitals brings, so the crystal may be unstable against one.", "The hull is built from a list of measured and predicted phases of these elements, in the same method. Most of those were relaxed by a learned potential and then loosely by DFT, which in a few left the potential's cell as it was.", "The states at the Fermi level are averaged over about 0.1 eV.", "A label such as Mg1 counts that element's sites, in the structure's order.", "The formation energy is relative to bcc Ba, hcp Mg and tetragonal In."], "values": {"formation_energy_eV_per_atom": -0.297, "energy_above_hull_meV_per_atom": 54, "cohesive_energy_eV_per_atom": 2.29, "band_gap_eV": 0.0, "states_at_fermi_level_per_eV_per_atom": 0.5, "unenhanced_sommerfeld_coefficient_mJ_per_K2_per_mol_of_atoms": 1.17, "density_g_per_cm3": 4.21, "volume_Å3_per_atom": 28.95, "magnetic_order": "none", "dimensions_of_bonding": 3, "is_polar": false, "nearest_neighbours_Å": {"Mg–In": 2.91, "Mg–Mg": 3.12, "Ba–In": 3.63}, "neighbours": {"Ba": "6 In at 3.63 Å and 8 Mg (6 at 4.04 and 2 at 4.11 Å)", "Mg1": "6 Mg at 3.12 Å, 6 In at 3.41 Å and 2 Ba at 4.11 Å", "Mg2": "4 In (3 at 2.91 and 1 at 3.12 Å), 3 Mg at 3.12 Å and 3 Ba at 4.04 Å [3 more Mg at 3.80 Å]", "In": "7 Mg (3 at 2.91, 1 at 3.12 and 3 at 3.41 Å) and 3 Ba at 3.63 Å"}, "lowest_mixture_of_other_formulas": [{"formula": "BaMg2In2", "space_group": "I4/mmm", "share_of_atoms": 0.833, "formation_energy_eV_per_atom": -0.421, "structure_is_from": "the Materials Project"}, {"formula": "Mg", "share_of_atoms": 0.167}], "energy_above_that_mixture_meV_per_atom": 54}, "structure": {"cell": {"a": 4.937, "c": 16.456}, "sites": [["Ba", "2b", 0, 0, 0.25], ["Mg", "2a", 0, 0, 0], ["Mg", "4f", "1/3", "2/3", 0.0764], ["In", "4f", "1/3", "2/3", 0.6134]], "relaxed_in": "r²SCAN", "before_relaxation": {"source": "a calculated one from the Alexandria database", "space_group": "P6_3/mmc", "cell": {"a": 5.009, "c": 16.152}, "sites": [["Ba", "2b", 0, 0, 0.25], ["Mg", "2a", 0, 0, 0], ["Mg", "4f", "1/3", "2/3", 0.0813], ["In", "4f", "1/3", "2/3", 0.6132]]}}, "notes_on_the_results": {"notes": ["Another structure of this formula, one from Alexandria in space group C2/m, lies 39 meV per atom below the crystal. That structure has a formation energy of −0.335 eV per atom and 29.1 Å³ per atom, and is listed with 12 atoms in its primitive cell. On its own mesh of k-points, that structure's gap is zero in r²SCAN.", "No moments survive from a start with parallel spins."]}, "run_times": {"relaxation_and_ground_state": ["The learned potential PET-MAD, first guess at the structure, which DFT may not use (12 atoms): 16 s on 4 vCPUs (AMD EPYC).", "r²SCAN single point, 4 runs (12 atoms): from 8 s (300 k-points) to 13 s (50 k-points, spin-polarised) on 4 vCPUs, summing to 41 s.", "r²SCAN relaxation (12 atoms, 192 k-points, 4 steps): 14 s on 16 vCPUs (Intel Xeon).", "r²SCAN single point with band energies (12 atoms, 192 k-points, bands at 78 k-points): 15 s on 16 vCPUs (Intel Xeon).", "Together these used 12 vCPU-minutes."]}}